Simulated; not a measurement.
{"formula": "C21H13CdNO4", "space_group": "P-1", "property": "surface energy and band edges", "of": {"face": "(1 0 0)", "terminations": ["H (out of C2OH), with 2 H (out of C2H3) at 0.35 Å, COH (out of COH2) at 0.73 Å, C2H (out of C2OH) at 0.96 Å and CdC2 at 1.12 Å beneath it as cut", "O (out of C2OH), with H (out of COH2) at 0.13 Å, C2H (out of C2H3) at 0.59 Å, C2O (out of C2OH) at 0.90 Å and C2H at 1.43 Å beneath it as cut"]}, "method": {"name": "r²SCAN+rVV10 on a slab", "program": "dft"}, "notes": ["The cut isn't flat, but goes round some atoms.", "The cut breaks 2.7 Cd–O (2.34 to 2.54 Å) bonds per nm², for the two new faces together.", "The slab's two sides differ, so its energy and stress are their means, and any pair of numbers is in the order of the terminations.", "The slab is bare and stoichiometric. A learned potential (PET-OMat) chose its cut.", "The remaining notes are on the crystal's structure and ground state.", "The gap in r²SCAN+rVV10 is typically 20 to 30% too narrow, by our tests."], "caution": "Some of these results are doubtful; see the notes after them.", "values": {"mean_surface_energy_J_per_m2": null, "ionisation_energy_eV": null, "electron_affinity_eV": null}, "structure": {"cell": {"a": 7.675, "b": 10.469, "c": 11.573, "alpha": 111.43, "beta": 94.89, "gamma": 106.32}, "sites": [["N", "2i", 0.1622, 0.3448, 0.1148], ["H", "2i", 0.0319, 0.327, 0.3797], ["H", "2i", 0.0654, 0.4766, 0.2534], ["H", "2i", 0.1093, 0.0973, 0.2994], ["H", "2i", 0.1701, 0.2544, 0.718], ["H", "2i", 0.209, 0.9236, 0.1279], ["H", "2i", 0.2861, 0.2551, 0.9052], ["H", "2i", 0.317, 0.8608, 0.9281], ["H", "2i", 0.3002, 0.7251, 0.7247], ["H", "2i", 0.3776, 0.1502, 0.5907], ["H", "2i", 0.3605, 0.0296, 0.8175], ["H", "2i", 0.3636, 0.7241, 0.517], ["H", "2i", 0.4176, 0.9618, 0.3989], ["H", "2i", 0.4781, 0.6183, 0.3228], ["Cd", "2i", 0.2576, 0.5198, 0.0392], ["C", "2i", 0.0509, 0.1654, 0.6512], ["C", "2i", 0.0786, 0.0581, 0.5446], ["C", "2i", 0.079, 0.2915, 0.2914], ["C", "2i", 0.0998, 0.3773, 0.221], ["C", "2i", 0.1224, 0.1662, 0.2476], ["C", "2i", 0.126, 0.8418, 0.33], ["C", "2i", 0.1586, 0.7267, 0.2201], ["C", "2i", 0.1841, 0.1254, 0.1325], ["C", "2i", 0.2039, 0.2193, 0.0676], ["C", "2i", 0.2263, 0.9959, 0.0793], ["C", "2i", 0.2584, 0.0627, 0.5225], ["C", "2i", 0.281, 0.9579, 0.4177], ["C", "2i", 0.2683, 0.1823, 0.9534], ["C", "2i", 0.2868, 0.9613, 0.9673], ["C", "2i", 0.309, 0.0559, 0.9047], ["C", "2i", 0.3678, 0.5508, 0.8345], ["C", "2i", 0.3615, 0.6497, 0.6665], ["C", "2i", 0.3968, 0.6489, 0.5522], ["C", "2i", 0.4067, 0.5516, 0.7113], ["C", "2i", 0.4778, 0.5499, 0.4777], ["C", "2i", 0.4853, 0.4542, 0.6403], ["O", "2i", 0.0245, 0.6323, 0.1317], ["O", "2i", 0.2824, 0.6302, 0.8955], ["O", "2i", 0.324, 0.7265, 0.2213], ["O", "2i", 0.4181, 0.4647, 0.8739]], "relaxed_in": "r²SCAN+rVV10", "starting_structure": "a measured one from the Crystallography Open Database", "slab": {"atoms": 240, "thickness_A": 21.6, "surface_cell": {"a": 10.47, "b": 11.57, "gamma": 111.4}}}, "ground_state": {"method": "r²SCAN+rVV10", "program": "dft", "energy_above_hull_meV_per_atom": 168, "magnetic_order": "none"}, "notes_on_the_results": {"notes": ["As cut, the slab has an electric field inside, from a polar cut or from charge that passes between its sides, and it wasn't relaxed. Another termination of this face needn't have one. Such a field tilts a slab's levels, and makes its energy depend on its thickness. So its figures are unreliable, and none is given as a value."], "on_the_method": {"known_error": "None applies, since it gives no value."}}, "run_times": {"this_property": ["The learned potential PET-OMat, first guess at the structure, which DFT may not use (80 atoms): 76 s on 4 vCPUs (AMD EPYC).", "The learned potential PET-OMat, screening and relaxations of candidate slabs, 8 runs: from 9 s (at most 128 atoms) to 13 min (at most 200 atoms, 7 faces) on 16 vCPUs, summing to 41 min.", "r²SCAN+rVV10 relaxation in a fixed cell, 4 runs (4 k-points, cell with vacuum): from 83 s (160 atoms, 15 steps) to 11 min (240 atoms, 27 steps) on 16 vCPUs, summing to 19 min.", "r²SCAN+rVV10 single point, 25 runs: from 10 s (80 atoms, 16 k-points) to 21 min (240 atoms, 30 k-points, cell with vacuum) on 16 vCPUs, summing to 2.2 h.", "r²SCAN+rVV10 single point with band energies, 4 runs: from 18 s (80 atoms, 12 k-points, bands at 1 k-point) to 3.1 min (240 atoms, 4 k-points, bands at 14 k-points, cell with vacuum) on 16 vCPUs (Intel Xeon), summing to 6.4 min.", "HSE06 single point with band energies (80 atoms, 12 k-points, bands at 3 k-points): 2.2 min on 32 vCPUs (Intel Xeon).", "HSE06 single point, 2 runs (160 atoms, 4 k-points, cell with vacuum): 2.9 to 5.5 min each on 16 vCPUs.", "Together these used 56 vCPU-hours.", "These runs were for 8 cuts of its faces together."]}}